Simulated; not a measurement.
{"formula": "Au12In3Ga", "space_group": "P4/mmm", "property": "plasma frequency and Fermi velocity", "method": {"name": "r²SCAN", "program": "The DFT code and BoltzTraP2 26.3.1", "known_error": "In our tests on 28 metals, its plasma frequencies missed the measured ones by 13% in the median and were mostly too high, most of all in the magnets Fe and FeSn, at 1.7 and 2.6 times the measured."}, "notes": ["BoltzTraP2 interpolated the bands from 3168 irreducible k-points. The sums over the Fermi surface are at 300 K, without spin–orbit coupling. The plasma frequency is Drude's, unscreened. All electrons are taken to have one mean free path λ, which isn't calculated. Correlations that make electrons heavier are left out."], "values": {"plasma_frequency_eV": 7.4, "rms_fermi_velocity_1e5_m_per_s": 11.1, "resistivity_times_mean_free_path_1e-16_ohm_m2": 10.3, "lowest_plasma_frequency_eV": 7.26, "highest_plasma_frequency_eV": 7.46, "resistivity_times_mean_free_path_along_best_axis_1e-16_ohm_m2": 10.1, "resistivity_times_mean_free_path_along_worst_axis_1e-16_ohm_m2": 10.5}, "structure": {"cell": {"a": 4.182, "c": 16.546}, "sites": [["Au", "1a", 0, 0, 0], ["Au", "1b", 0, 0, 0.5], ["Au", "2g", 0, 0, 0.2543], ["Au", "4i", 0, 0.5, 0.1271], ["Au", "4i", 0, 0.5, 0.381], ["In", "1c", 0.5, 0.5, 0], ["In", "2h", 0.5, 0.5, 0.2538], ["Ga", "1d", 0.5, 0.5, 0.5]], "relaxed_in": "r²SCAN", "starting_structure": "a calculated one from the Alexandria database"}, "ground_state": {"method": "r²SCAN", "program": "dft", "energy_above_hull_meV_per_atom": 46, "magnetic_order": "none"}, "notes_on_the_results": {"notes": ["The plasma frequency is 7.46 eV in the ab plane and 7.26 along c, with a root mean square of 7.40. On their own k-mesh, these sums have 0.31 states per eV and atom at the Fermi level.", "The resistivity times λ is 10.1 × 10⁻¹⁶ Ω m² in the ab plane and 10.5 along c, with a harmonic mean of 10.3."]}, "run_times": {"this_property": ["r²SCAN single point with band energies, 16 runs (16 atoms, 196 k-points): from 12 s (bands at 84 k-points) to 85 s (bands at 320 k-points) on 16 vCPUs, summing to 12 min.", "BoltzTraP2, band interpolation and Boltzmann transport, 5 runs (16 atoms, 9 bands): from 10 s (40 irreducible k-points) to 24 s (1,224 irreducible k-points) on 4 vCPUs (Intel Xeon), summing to 79 s.", "BoltzTraP2, band interpolation and Boltzmann transport (16 atoms, 9 bands, 3,168 irreducible k-points): 50 s on 32 vCPUs (AMD EPYC).", "Together these used 3.8 vCPU-hours."]}}